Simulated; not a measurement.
{"formula": "Zr5Ir3", "space_group": "P6_3/mcm", "property": "vacancy", "of": {"defect": "Ir vacancy", "charge": 0}, "method": {"name": "r²SCAN supercell, relaxed in a fixed cell", "program": "dft", "known_error": "In 25 pure metals the vacancy's energy was 0.3 eV from the measured one on average and up to 1.1 eV off; no alloy or metallic compound was checked, and of magnetic compounds only two oxides, whose O vacancies were 0.3 and 0.9 eV too high."}, "notes": ["It is in a supercell of 48 atoms that repeats every 9.8 Å.", "In the compound the chemical potential of Ir is at most its element's, and wherever it is lower, the vacancy costs less by as much.", "The values leave out spin–orbit coupling.", "The remaining notes are on the crystal's structure and ground state.", "A real form can lie above another if it is made at high pressure or temperature. DFT can also misrank two forms, as r²SCAN puts rutile above anatase, and hcp Co above bcc."], "values": {"formation_energy_with_its_atom_put_in_its_element_eV": 3.52, "the_same_with_no_atom_moved_eV": 3.96, "element_as": "fcc Ir (space group Fm-3m)", "change_of_net_moment_muB": 0.0}, "structure": {"cell": {"a": 8.039, "c": 5.52}, "sites": [["Zr", "4d", "1/3", "2/3", 0], ["Zr", "6g", 0.2427, 0, 0.25], ["Ir", "6g", 0.6024, 0, 0.25]], "relaxed_in": "r²SCAN", "starting_structure": "a calculated one from the Materials Project"}, "ground_state": {"method": "r²SCAN", "program": "dft", "energy_above_hull_meV_per_atom": 10, "magnetic_order": "none"}, "notes_on_the_results": {"notes": ["Relaxing moves the nearest atoms: 9 Zr by between 0.17 Å inwards and 0.17 Å outwards; 2 Ir by 0.13 Å outwards on average.", "A learned potential (PET-OMat) gave DFT its first guess, and found no other low minimum by pushing the atoms around this vacancy.", "The remaining notes are on the crystal's structure and ground state.", "The crystal lies 10 meV per atom above another structure of this formula, one from the Materials Project in space group P6_122."]}, "run_times": {"this_property": ["The learned potential PET-OMat, relaxations of a supercell with a vacancy (47 atoms, 1 defect position): 23 s on 16 vCPUs (AMD EPYC).", "r²SCAN relaxation in a fixed cell, 2 runs (3×3×3 k-mesh, 5 steps): 52 s (48 atoms) and 58 s (47 atoms) on 16 vCPUs (AMD EPYC).", "r²SCAN single point, 5 runs: from 18 s (16 atoms, 588 k-points) to 2.3 min (47 atoms, 196 k-points) on 16 vCPUs (AMD EPYC), summing to 7.0 min.", "r²SCAN single point (16 atoms, 81 k-points): 16 s on 4 vCPUs (AMD EPYC).", "Together these used 2.5 vCPU-hours.", "Its runs, timed or not, include those on the perfect crystal, but not any shared ones behind its element's energy."]}}